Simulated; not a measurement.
{"subject": "A step of wet etching: the Si–F bond of Si(OH)F₂–F, attacked in water by water, with 3 further water molecules", "context": "The molecule can be a dissolved product of etching. The etchant is met in rinses and every aqueous bath. Clusters and etchants are crossed systematically, so this needn't be a workable etch, and one step's rate isn't a film's etch rate.", "cluster_smiles": "O[Si:1](F)(F)[F:2]", "etchant_smiles": "[OH2:3]", "numbered_atoms": "1 is the centre, 2 leaves it, and 3 or an atom like it attacks. Protons on N, O, S and halogens are free to move, so the names are of the starting forms.", "total_charge": 0, "method": {"search": "A learned potential (OrbMol-v2), with a correction for the solvent that we fitted to DFT, searched at random for the complexes, intermediates and saddles, with protons passing directly or by way of the other molecules. It kept only paths on which the named etchant breaks the named bond, though a water may bind the centre too, and which leave the cluster's other bonds whole. So an attack by another of the molecules, on another bond or on a capping group may be faster. Most of that search ran on a quicker network that we taught to copy the potential, which then refined the lowest. All structures are closed shells, so no path by way of radicals, or of the solid's own electrons and holes, was searched.", "structures_and_vibrations": "B3LYP-D4 in PySCF, in a C-PCM continuum of water with SMD's radii (but at least 2 Å for metals), then converged the lowest candidates, followed each saddle downhill to both its ends by relaxations in short steps, and gave the vibrations, by differences of its forces. Its basis is def2-SVP on H to F, and def2-TZVP on heavier atoms without the main groups' f functions, with diffuse functions on N, chalcogens and halogens. Every structure, vibration and energy here is from DFT or beyond. ", "energies": "Final energies are single points by PySCF, in the def2-TZVPD basis with density fitting, in SMD's continuum of water at 25 °C, with SMD18's radii for Br and I and at least 2 Å for each metal. Elements past Kr have def2's scalar-relativistic core potentials, and there is no other relativity, no spin–orbit coupling and no counterpoise correction. The second continuum is C-PCM, with 1.2 times the van der Waals radii (1.32 Å for H, and at least 2.4 Å for metals) and no surface tensions. The values in a vacuum are on the same structures. There most ions with two or more negative charges don't bind their last electrons, which only the basis holds in. CCSD(T) is a composite estimate of its basis limit in a vacuum, with ωB97M-V's solvation energy added: Hartree–Fock in quadruple zeta, MP2's correlation extrapolated from triple and quadruple zeta (both by PySCF), and Psi4's DLPNO-CCSD(T) less its local MP2 in triple zeta, with its normal cut-offs, but for a tight one on pairs and looser ones on triples. The bases are jun-cc-pV(n+d)Z for H, B to F and Al to Cl, cc-pwCVnZ for the d block, and aug-cc-pwCVnZ less its highest diffuse shell for the heavier p block, with core potentials from Cu on. The d block's outer cores and the heavier p block's d shells are correlated, and other cores are frozen. On 14 small reactions of ours, the local approximation was 0.014 eV (0.6% of their mean size) from canonical CCSD(T) on average, and at most 0.04 eV (3%), and bound every complex a little too weakly.", "charges_and_bond_orders": "Charges, Wiberg's bond orders (both in intrinsic atomic orbitals) and frontier levels are ωB97M-V's in SMD. Atoms are numbered by their lines in that point's own structure, and angles are in degrees.", "free_energies": "A free energy adds to each method's energy the zero-point and thermal terms of a rigid rotor and harmonic oscillator, with Grimme's free-rotor entropy for soft modes, at 1 mol/L. Each state is the lowest arrangement that was found for it, with no symmetry number or entropy of conformers, so values are for one bond. Changes of conformer and of hydrogen bonds, the moves of protons away from an intermediate's centre or within the reactants' and products' complexes, and a metal's uptake of water are all taken to be fast.", "barriers_and_rates": "The barrier is the largest rise in free energy along the path, from the separate reactants, their complex, or any intermediate that is reached before that rise's top. B3LYP-D4, with estimated thermal terms, judges which minima off the path are so reached. But where such a minimum seemed deep enough to raise the barrier, and its way in lay within about 30 kJ/mol of that top, ωB97M-V at 25 °C settles it for all methods. Every method's barrier is along the path that is lowest by ωB97M-V, which needn't be its own lowest. Rates are Eyring's, with no tunnelling or recrossing. The continuum is that of pure water at 25 °C at every temperature, which is a rough stand-in for a hot or concentrated bath, and its own entropy is counted in the energy. Bringing molecules together costs a gas's entropy here, so a barrier from the separate reactants probably grows too fast with temperature, by roughly 15 kJ/mol in 100 K, and these rates give no reliable activation energy."}, "known_errors": "These calculations missed their check against measurements, in every method. On 31 measured rates of molecules in water, ωB97M-V's barriers are 13 kJ/mol (17%) off on average, which is over a hundredfold in rate. It orders 49 of 53 clearly different pairs of molecules' rates rightly, but its differences are about as far off as the measured ones are large. Against 19 etch rates of Si, Ge and their compounds, each taken as one site's barrier, it's 27 kJ/mol (30%) off, and orders only 16 of 21 clear pairs rightly, so it doesn't predict selectivities. Its 22 activation energies are 30 kJ/mol (51%) too low on average. No molecule tested an oxidation, fluoride's attack on Si, or any bond of Si or Ge but Si–O, and nothing tested HfO₂, ZrO₂, a low-k film or any III–V compound but AlN. In our own tests, three new searches in place of the one, with an earlier and less thorough way of following them up, moved 102 barriers by 4 kJ/mol (6%) on average, 13 of them by over 10, and by at most 26. Converging and vibrating the structures again in a triple-zeta basis on every atom moved 21 smaller cases' barriers by 1.2 kJ/mol (1.4%) on average, and by at most 4. The forces leave out the grid's response. Adding it, on a finer grid, moved 34 structures' free energies by 0.3 kJ/mol on average (0.4% of a typical barrier), and by at most 3.", "separate_reactants": {"about": "The zero of every level is the cluster alone at 1 mol/L, and the etchant together with its waters at 13.8 mol/L, which is pure water's 55.3 shared among such clusters, each in the continuum.", "cluster": {"centre": "Si2", "centre's_charge": 2.16, "centre's_neighbours": [{"atoms": "Si2–F5", "group": "F, which leaves", "length_ang": 1.582, "bond_order": 0.66, "charge": -0.57, "hydrogen_bonds_accepted": 0}, {"atoms": "Si2–O1", "group": "OH", "length_ang": 1.594, "bond_order": 0.82, "charge": -0.9, "hydrogen_bonds_accepted": 0, "angle_from_the_leaving_atom": 108}, {"atoms": "Si2–F3", "group": "F", "length_ang": 1.586, "bond_order": 0.66, "charge": -0.57, "hydrogen_bonds_accepted": 0, "angle_from_the_leaving_atom": 108}, {"atoms": "Si2–F4", "group": "F", "length_ang": 1.586, "bond_order": 0.66, "charge": -0.57, "hydrogen_bonds_accepted": 0, "angle_from_the_leaving_atom": 108}], "highest_filled_eV": -13.021, "lowest_empty_eV": 0.587}, "etchant_with_its_waters": {"molecules": "4 H₂O", "highest_filled_eV": -11.552}}, "mechanism": "associative: the centre takes a new group, and the bond breaks afterwards", "lowest_path_found": [{"point": "the reactants' complex", "molecules": "SiHOF₃ + 4 H₂O", "free_energy_at_25_C_kJ_per_mol": {"ωB97M-V": 10.2, "PBE0-D3(BJ)": 5.8, "r²SCAN-D4": 3.6, "LC-ωPBE-D3(BJ)": 9.4, "CCSD(T)": 13.0, "ωB97M-V in C-PCM": 14.0}, "energy_without_thermal_terms_by_ωB97M-V_kJ_per_mol": -32.7, "centre": "Si2", "centre's_charge": 2.12, "centre's_neighbours": [{"atoms": "Si2–F5", "group": "F, which leaves", "length_ang": 1.593, "bond_order": 0.65, "charge": -0.57, "hydrogen_bonds_accepted": 0}, {"atoms": "Si2–O1", "group": "OH", "length_ang": 1.578, "bond_order": 0.89, "charge": -0.95, "hydrogen_bonds_accepted": 0, "angle_from_the_leaving_atom": 114}, {"atoms": "Si2–F3", "group": "F", "length_ang": 1.59, "bond_order": 0.65, "charge": -0.57, "hydrogen_bonds_accepted": 0, "angle_from_the_leaving_atom": 106}, {"atoms": "Si2–F4", "group": "F", "length_ang": 1.592, "bond_order": 0.65, "charge": -0.57, "hydrogen_bonds_accepted": 0, "angle_from_the_leaving_atom": 105}]}, {"point": "saddle 1", "what": "Between the two ends of its descents, Si2–O9 forms.", "unstable_mode_per_cm": "56i", "that_mode_mostly_changes": ["Si2–O9"], "free_energy_at_25_C_kJ_per_mol": {"ωB97M-V": 22.1, "PBE0-D3(BJ)": 25.0, "r²SCAN-D4": 18.7, "ωB97M-V in C-PCM": 23.8}, "energy_without_thermal_terms_by_ωB97M-V_kJ_per_mol": -30.5, "centre": "Si2", "centre's_charge": 2.08, "centre's_neighbours": [{"atoms": "Si2–F5", "group": "F, which leaves", "length_ang": 1.596, "bond_order": 0.64, "charge": -0.58, "hydrogen_bonds_accepted": 0}, {"atoms": "Si2–O1", "group": "OH", "length_ang": 1.589, "bond_order": 0.85, "charge": -0.93, "hydrogen_bonds_accepted": 0, "angle_from_the_leaving_atom": 120}, {"atoms": "Si2–F3", "group": "F", "length_ang": 1.614, "bond_order": 0.61, "charge": -0.6, "hydrogen_bonds_accepted": 0, "angle_from_the_leaving_atom": 100}, {"atoms": "Si2–F4", "group": "F", "length_ang": 1.597, "bond_order": 0.64, "charge": -0.58, "hydrogen_bonds_accepted": 0, "angle_from_the_leaving_atom": 111}, {"atoms": "Si2–O9", "group": "OH₂", "length_ang": 2.507, "bond_order": 0.14, "charge": -0.73, "hydrogen_bonds_accepted": 1, "angle_from_the_leaving_atom": 76}]}, {"point": "intermediate 1", "what": "an adduct", "molecules": "SiH₃O₂F₃ + 3 H₂O", "free_energy_at_25_C_kJ_per_mol": {"ωB97M-V": 6.5, "PBE0-D3(BJ)": 5.4, "r²SCAN-D4": 0.2, "LC-ωPBE-D3(BJ)": 2.9, "CCSD(T)": 13.7, "ωB97M-V in C-PCM": 13.6}, "energy_without_thermal_terms_by_ωB97M-V_kJ_per_mol": -43.5, "centre": "Si2", "centre's_charge": 2.03, "centre's_neighbours": [{"atoms": "Si2–F5", "group": "F, which leaves", "length_ang": 1.691, "bond_order": 0.52, "charge": -0.65, "hydrogen_bonds_accepted": 0}, {"atoms": "Si2–O1", "group": "OH", "length_ang": 1.656, "bond_order": 0.73, "charge": -0.92, "hydrogen_bonds_accepted": 0, "angle_from_the_leaving_atom": 93}, {"atoms": "Si2–F3", "group": "F", "length_ang": 1.679, "bond_order": 0.52, "charge": -0.65, "hydrogen_bonds_accepted": 0, "angle_from_the_leaving_atom": 174}, {"atoms": "Si2–F4", "group": "F", "length_ang": 1.635, "bond_order": 0.6, "charge": -0.6, "hydrogen_bonds_accepted": 0, "angle_from_the_leaving_atom": 90}, {"atoms": "Si2–O9", "group": "OH₂", "length_ang": 1.722, "bond_order": 0.56, "charge": -0.73, "hydrogen_bonds_accepted": 0, "angle_from_the_leaving_atom": 87}]}, {"point": "saddle 2", "what": "Between the two ends of its descents, H16 moves from O8 to O6.", "unstable_mode_per_cm": "397i", "that_mode_mostly_changes": ["O8–H16", "O6–H16"], "free_energy_at_25_C_kJ_per_mol": {"ωB97M-V": 6.3, "PBE0-D3(BJ)": 3.5, "r²SCAN-D4": -2.9, "LC-ωPBE-D3(BJ)": 1.2, "CCSD(T)": 16.9, "ωB97M-V in C-PCM": 16.6}, "energy_without_thermal_terms_by_ωB97M-V_kJ_per_mol": -37.1, "note": "By ωB97M-V, with the thermal terms, it lies under a neighbouring minimum, and so is no barrier from that side.", "centre": "Si2", "centre's_charge": 2.02, "centre's_neighbours": [{"atoms": "Si2–F5", "group": "F, which leaves", "length_ang": 1.703, "bond_order": 0.51, "charge": -0.66, "hydrogen_bonds_accepted": 0}, {"atoms": "Si2–O1", "group": "OH", "length_ang": 1.662, "bond_order": 0.72, "charge": -0.93, "hydrogen_bonds_accepted": 0, "angle_from_the_leaving_atom": 92}, {"atoms": "Si2–F3", "group": "F", "length_ang": 1.685, "bond_order": 0.51, "charge": -0.65, "hydrogen_bonds_accepted": 0, "angle_from_the_leaving_atom": 177}, {"atoms": "Si2–F4", "group": "F", "length_ang": 1.64, "bond_order": 0.59, "charge": -0.61, "hydrogen_bonds_accepted": 0, "angle_from_the_leaving_atom": 90}, {"atoms": "Si2–O8", "group": "OH", "length_ang": 1.698, "bond_order": 0.61, "charge": -0.79, "hydrogen_bonds_accepted": 1, "angle_from_the_leaving_atom": 89}], "other_changing_bonds": [{"atoms": "O6–H16", "length_ang": 1.18, "bond_order": 0.44}, {"atoms": "O8–H16", "length_ang": 1.231, "bond_order": 0.38}]}, {"point": "intermediate 2", "what": "an adduct", "molecules": "SiH₂O₂F₃⁻ + H₃O⁺ + 2 H₂O", "free_energy_at_25_C_kJ_per_mol": {"ωB97M-V": 9.0, "PBE0-D3(BJ)": 7.3, "r²SCAN-D4": 0.5, "LC-ωPBE-D3(BJ)": 6.9, "CCSD(T)": 20.7, "ωB97M-V in C-PCM": 20.5}, "energy_without_thermal_terms_by_ωB97M-V_kJ_per_mol": -53.1, "centre": "Si2", "centre's_charge": 2.01, "centre's_neighbours": [{"atoms": "Si2–F5", "group": "F, which leaves", "length_ang": 1.704, "bond_order": 0.49, "charge": -0.63, "hydrogen_bonds_accepted": 1}, {"atoms": "Si2–O1", "group": "OH", "length_ang": 1.687, "bond_order": 0.66, "charge": -0.87, "hydrogen_bonds_accepted": 1, "angle_from_the_leaving_atom": 89}, {"atoms": "Si2–F3", "group": "F", "length_ang": 1.637, "bond_order": 0.6, "charge": -0.6, "hydrogen_bonds_accepted": 0, "angle_from_the_leaving_atom": 89}, {"atoms": "Si2–F4", "group": "F", "length_ang": 1.702, "bond_order": 0.51, "charge": -0.65, "hydrogen_bonds_accepted": 0, "angle_from_the_leaving_atom": 178}, {"atoms": "Si2–O9", "group": "OH", "length_ang": 1.674, "bond_order": 0.69, "charge": -0.89, "hydrogen_bonds_accepted": 1, "angle_from_the_leaving_atom": 89}]}, {"point": "saddle 3", "what": "Between the two ends of its descents, Si2–F5 breaks.", "unstable_mode_per_cm": "156i", "that_mode_mostly_changes": ["Si2–F5"], "free_energy_at_25_C_kJ_per_mol": {"ωB97M-V": 32.3, "PBE0-D3(BJ)": 32.2, "r²SCAN-D4": 24.9, "LC-ωPBE-D3(BJ)": 31.9, "CCSD(T)": 45.3, "ωB97M-V in C-PCM": 42.7}, "energy_without_thermal_terms_by_ωB97M-V_kJ_per_mol": -12.4, "centre": "Si2", "centre's_charge": 2.02, "centre's_neighbours": [{"atoms": "Si2–F5", "group": "F, which leaves", "length_ang": 2.329, "bond_order": 0.17, "charge": -0.63, "hydrogen_bonds_accepted": 1}, {"atoms": "Si2–O1", "group": "OH", "length_ang": 1.628, "bond_order": 0.77, "charge": -0.91, "hydrogen_bonds_accepted": 0, "angle_from_the_leaving_atom": 78}, {"atoms": "Si2–F3", "group": "F", "length_ang": 1.624, "bond_order": 0.58, "charge": -0.61, "hydrogen_bonds_accepted": 0, "angle_from_the_leaving_atom": 175}, {"atoms": "Si2–F4", "group": "F", "length_ang": 1.617, "bond_order": 0.6, "charge": -0.58, "hydrogen_bonds_accepted": 1, "angle_from_the_leaving_atom": 80}, {"atoms": "Si2–O7", "group": "OH", "length_ang": 1.612, "bond_order": 0.8, "charge": -0.92, "hydrogen_bonds_accepted": 0, "angle_from_the_leaving_atom": 85}]}, {"point": "the products' complex", "molecules": "SiH₂O₂F₂ + HF + 3 H₂O", "free_energy_at_25_C_kJ_per_mol": {"ωB97M-V": 13.9, "PBE0-D3(BJ)": 4.2, "r²SCAN-D4": 2.8, "LC-ωPBE-D3(BJ)": 8.1, "CCSD(T)": 23.9, "ωB97M-V in C-PCM": 19.6}, "energy_without_thermal_terms_by_ωB97M-V_kJ_per_mol": -28.4, "centre": "Si2", "centre's_charge": 2.06, "centre's_neighbours": [{"atoms": "Si2–F5", "group": "F, which leaves", "length_ang": 3.64, "bond_order": 0, "charge": -0.61, "hydrogen_bonds_accepted": 2}, {"atoms": "Si2–O1", "group": "OH", "length_ang": 1.611, "bond_order": 0.79, "charge": -0.91, "hydrogen_bonds_accepted": 1}, {"atoms": "Si2–F3", "group": "F", "length_ang": 1.601, "bond_order": 0.63, "charge": -0.58, "hydrogen_bonds_accepted": 0}, {"atoms": "Si2–F4", "group": "F", "length_ang": 1.601, "bond_order": 0.63, "charge": -0.58, "hydrogen_bonds_accepted": 0}, {"atoms": "Si2–O9", "group": "OH", "length_ang": 1.6, "bond_order": 0.83, "charge": -0.94, "hydrogen_bonds_accepted": 0}]}], "barrier": {"at_25_C_kJ_per_mol": {"ωB97M-V": 32.3, "PBE0-D3(BJ)": 32.2, "r²SCAN-D4": 24.9, "LC-ωPBE-D3(BJ)": 31.9, "CCSD(T)": 45.3, "ωB97M-V in C-PCM": 42.7}, "range_over_the_methods_kJ_per_mol": 20.4, "that_range_as_percent_of_ωB97M-V's_barrier": 63, "by_ωB97M-V_it_runs": "from the separate reactants to saddle 3", "its_parts_by_ωB97M-V_kJ_per_mol": {"energy_in_a_vacuum": 38.1, "the_continuum": -50.5, "zero_point_energy": 1.4, "thermal_enthalpy": -1.4, "minus_T_times_entropy": 44.7}, "the_same_rise_by_the_structures'_B3LYP-D4_kJ_per_mol": 17.7}, "rates": [{"celsius": 25, "barrier_by_ωB97M-V_kJ_per_mol": 32.3, "log10_of_the_rate_per_second_in_pure_water": {"ωB97M-V": 7.1, "PBE0-D3(BJ)": 7.1, "r²SCAN-D4": 8.4, "LC-ωPBE-D3(BJ)": 7.2, "CCSD(T)": 4.9, "ωB97M-V in C-PCM": 5.3}}, {"celsius": 80, "barrier_by_ωB97M-V_kJ_per_mol": 41.2, "log10_of_the_rate_per_second_in_pure_water": {"ωB97M-V": 6.8, "PBE0-D3(BJ)": 6.8, "r²SCAN-D4": 7.9, "LC-ωPBE-D3(BJ)": 6.8, "CCSD(T)": 4.9, "ωB97M-V in C-PCM": 5.2}}, {"celsius": 160, "barrier_by_ωB97M-V_kJ_per_mol": 54.2, "log10_of_the_rate_per_second_in_pure_water": {"ωB97M-V": 6.4, "PBE0-D3(BJ)": 6.4, "r²SCAN-D4": 7.3, "LC-ωPBE-D3(BJ)": 6.5, "CCSD(T)": 4.9, "ωB97M-V in C-PCM": 5.2}}], "net_reaction": {"about": "That bond's reaction with the neutral reagent, between separate molecules in the continuum with no explicit water, each at 1 mol/L but for water, which is pure. Against eight measured equilibria, ωB97M-V's net reactions are 28 kJ/mol (109%) too favourable for the four in which HF replaces a borate's OH, and 6 (47%) off on average for the rest. Against the NBS tables (Wagman et al., J. Phys. Chem. Ref. Data 11, Suppl. 2, 1982), ωB97M-V in SMD hydrates a lone HF 14 kJ/mol (43%) too weakly, and a water 4 kJ/mol (16%) too strongly, which by itself makes the side with HF too high.", "smiles": "O + O[Si](F)(F)F >> F + O[Si](O)(F)F", "free_energy_at_25_C_kJ_per_mol": {"ωB97M-V": 19.9, "PBE0-D3(BJ)": 18.9, "r²SCAN-D4": 22.8, "LC-ωPBE-D3(BJ)": 18.0, "CCSD(T)": 22.4, "ωB97M-V in C-PCM": 17.2}, "energy_without_thermal_terms_by_ωB97M-V_kJ_per_mol": 29.2}, "other_saddles_or_held_points": {"about": "These are the structures' own B3LYP-D4 energies, with no thermal terms, above the reactants' complex. None is on the paths above.", "list": [{"between": ["the products' complex", "intermediate 1"], "is_a_saddle": true, "energy_kJ_per_mol": 33.1, "changing_bonds_ang": ["Si–F 2.25", "F–H 1.21", "O–H 1.14"]}]}, "starts_in_the_search": 9327, "series": ["Si–F, with OH or F on the centre, in which what changes is the number of F groups on the centre", "Si(OH)F₂–F with each etchant"], "structures_ang": {"the separate cluster": ["O -0.261 -1.011 -0.725", "Si -0.049 0.326 0.116", "F -0.227 0.130 1.680", "F 1.379 0.985 -0.089", "F -1.134 1.374 -0.359", "H 0.292 -1.803 -0.622"], "the reactants' complex": ["O -1.800 0.332 1.460", "Si -0.741 -0.530 2.252", "F -1.212 -0.718 3.759", "F -0.521 -1.996 1.671", "F 0.713 0.116 2.321", "O 1.204 1.817 -0.498", "O 1.754 -0.908 -0.824", "O -1.411 0.981 -0.948", "O -0.722 -1.509 -1.826", "H -1.671 0.612 0.465", "H 1.313 2.175 0.398", "H 1.679 2.434 -1.076", "H 1.972 -1.305 0.034", "H 1.638 0.052 -0.643", "H -0.519 1.393 -0.891", "H -1.244 0.103 -1.378", "H -0.637 -1.654 -2.780", "H 0.204 -1.394 -1.496"], "saddle 1": ["O -1.633 -0.530 -0.861", "Si -1.188 -2.003 -0.467", "F -2.337 -2.906 -1.151", "F -1.336 -2.472 1.052", "F 0.113 -2.639 -1.137", "O 1.961 0.724 -1.251", "O -0.329 1.256 2.045", "O -0.446 1.813 -0.656", "O 0.724 -0.831 0.654", "H -1.143 0.336 -0.742", "H 2.761 1.148 -0.905", "H 1.682 0.085 -0.552", "H -0.425 1.695 1.171", "H 0.291 1.809 2.543", "H 0.472 1.627 -0.980", "H -0.818 2.495 -1.236", "H 1.237 -1.466 1.178", "H 0.411 -0.142 1.296"], "intermediate 1": ["O -3.269 -1.116 -0.796", "Si -2.233 -0.794 0.455", "F -1.641 -2.364 0.402", "F -2.738 -1.011 1.995", "F -2.670 0.838 0.528", "O 0.377 2.045 -0.034", "O 1.559 -1.506 -0.057", "O 2.870 0.906 -0.406", "O -0.614 -0.259 0.221", "H -3.809 -0.361 -1.073", "H 1.321 1.774 -0.141", "H 0.349 2.592 0.767", "H 2.137 -0.723 -0.233", "H 1.615 -2.057 -0.854", "H 3.277 1.077 -1.271", "H 3.566 1.102 0.242", "H 0.214 -0.874 0.102", "H -0.310 0.731 0.152"], "saddle 2": ["O -0.383 2.133 2.646", "Si -1.176 1.154 1.562", "F -1.146 -0.116 2.670", "F -2.816 1.127 1.563", "F -1.204 2.372 0.371", "O 0.481 -2.103 0.589", "O 0.453 0.638 -2.036", "O -0.375 0.141 0.461", "O 1.417 -1.985 -1.829", "H -0.208 3.026 2.316", "H 0.887 -2.175 -0.341", "H -0.234 -2.759 0.644", "H -0.138 0.464 -0.450", "H 1.099 1.356 -2.139", "H -0.224 0.808 -2.711", "H 0.019 -1.017 0.600", "H 1.164 -1.052 -2.018", "H 2.384 -2.011 -1.897"], "intermediate 2": ["O 0.188 -1.406 -0.928", "Si 0.274 -1.631 0.742", "F -0.548 -2.859 1.445", "F 1.625 -2.652 0.573", "F -1.108 -0.647 0.907", "O 1.350 1.917 0.380", "O -0.024 1.105 -1.622", "O -2.371 1.273 -0.609", "O 1.130 -0.541 1.681", "H 0.865 -1.888 -1.427", "H -2.153 0.543 0.008", "H 0.919 2.633 0.872", "H 0.086 0.105 -1.479", "H 0.545 1.528 -0.868", "H -0.998 1.273 -1.344", "H -3.103 0.942 -1.155", "H 2.042 -0.814 1.864", "H 1.280 1.119 0.958"], "saddle 3": ["O -0.719 3.115 -0.168", "Si -0.924 1.719 0.644", "F -2.015 2.232 1.733", "F 0.271 1.331 1.661", "F 0.745 1.158 -0.880", "O 1.426 -1.093 -0.734", "O -1.717 0.451 0.041", "O -1.017 -1.680 -1.593", "O 1.423 -1.347 1.879", "H -0.065 3.060 -0.883", "H 2.296 -1.396 2.300", "H 1.153 0.000 -0.812", "H -1.528 -2.460 -1.320", "H -1.354 -0.193 -0.606", "H 0.593 -1.534 -1.059", "H -1.135 -1.620 -2.555", "H 1.481 -1.281 0.256", "H 1.085 -0.461 2.099"], "the products' complex": ["O 0.226 1.410 0.398", "Si 1.560 1.402 -0.505", "F 1.187 2.223 -1.828", "F 2.722 2.270 0.173", "F 0.686 -2.010 -1.420", "O -2.239 0.638 -0.838", "O -1.224 -1.706 -0.085", "O -0.178 -0.554 2.162", "O 2.200 -0.025 -0.842", "H 0.105 0.726 1.115", "H -2.247 0.801 -1.794", "H -0.884 -1.424 0.802", "H -0.252 -1.880 -0.777", "H -1.685 -0.887 -0.437", "H 0.622 -0.947 2.550", "H -0.761 -0.358 2.914", "H 1.626 -0.811 -1.088", "H -1.465 1.133 -0.500"]}, "run_times": ["search by a learned potential (OrbMol-v2) plus a model of solvation, 3 runs (12 to 18 atoms): 147 to 1,301 s each on 16 vCPUs (AMD EPYC).", "convergence of saddles, with the descents to their ends, by B3LYP-D4 in C-PCM water, in PySCF, 4 runs (18 atoms): 231 to 402 s each on 8 vCPUs (AMD EPYC, Intel Xeon).", "relaxation of the lowest candidates by B3LYP-D4 in C-PCM water, in PySCF, 5 runs (18 atoms): 130 to 266 s each on 8 vCPUs (AMD EPYC, Intel Xeon).", "vibrations by B3LYP-D4 in C-PCM water, in PySCF, 7 runs (18 atoms): 195 to 320 s each on 16 vCPUs (AMD EPYC, Intel Xeon).", "def2-TZVPD single points in PySCF, in four functionals in SMD water, and in ωB97M-V also in C-PCM and a vacuum, 14 runs (2 to 18 atoms): 11 to 447 s each on 4 vCPUs (AMD EPYC, Intel Xeon).", "search by a learned potential (OrbMol-v2) plus a model of solvation, 4 runs (2 to 7 atoms): 10 to 118 s each on 4 vCPUs (AMD EPYC).", "relaxation of the lowest candidates by B3LYP-D4 in C-PCM water, in PySCF, 5 runs (2 to 12 atoms): 12 to 133 s each on 4 vCPUs (AMD EPYC).", "vibrations by B3LYP-D4 in C-PCM water, in PySCF, 5 runs (2 to 12 atoms): 7 to 235 s each on 4 vCPUs (AMD EPYC, Intel Xeon)."]}